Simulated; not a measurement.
{"formula": "DyOF", "space_group": "R-3m", "property": "point defect", "of": {"defect": "Mg on Dy's site"}, "method": {"name": "r²SCAN supercell at one k-point, searched from several starting structures in PBEsol, corrected for its size, and set against HSE06's band edges", "program": "VASP 6.6.1, with our DFT code for the band edges and the permittivity, and pydefect 0.10.1 for the correction", "known_error": "Twenty-four acceptors' levels were 0.26 eV from measured ones on average, and mostly too deep, and localised holes were up to 0.8 eV too deep; formation energies were 0.5 eV off for Schottky and Frenkel pairs, nearly all in halides, and a like calculation of neutral oxygen vacancies was 0.8 eV off."}, "notes": ["Charges from +1 to −1 were calculated, in a supercell of 66 atoms whose images lie 10.0 Å apart. There, at one mean-value k-point, away from Γ, VASP relaxed eight defect structures with PBEsol, and then, with r²SCAN, the best at each charge that the defect held. A relaxation stops, often at its first step in the second functional, once it is predicted to gain under 4 meV more in the first or 8 meV in the second, and that gain is counted. One that runs out of steps may have up to 50 meV left. The size correction (after Kumagai and Oba) uses a static permittivity of 11.8 to 12.5 by axis.", "Aligned by the mean electrostatic potential, HSE06's valence-band top lies 0.73 eV below r²SCAN's, and its conduction-band bottom 0.37 eV above r²SCAN's, whose gap is 5.56 eV with the supercell's settings. The 4f electrons of Dy are held in the core, so any band edge, level or trapping that they would bring is left out. Unless it is said below, a deep level stays put while those edges move, so its depth changes by that edge's shift.", "The remaining notes are on the crystal's structure and ground state.", "Dy is calculated as trivalent, with its 4f electrons held in the core, so their moment and levels are left out. Its PAW file is pslibrary's, regenerated with an added f projector that was set by agreement with VASP.", "The gap in r²SCAN is usually too narrow, but the 4f levels that are left out, above all Pr's and Tb's, can really lie inside a wide gap, and make the real one narrower still."], "caution": "Some of these results are doubtful; see the notes after them.", "structure": {"cell": {"a": 3.789, "c": 18.845}, "sites": [["Dy", "6c", 0, 0, 0.2417], ["O", "6c", 0, 0, 0.1213], ["F", "6c", 0, 0, 0.3696]], "relaxed_in": "r²SCAN", "starting_structure": "a calculated one from the Materials Project"}, "values": {"host_band_gap_eV": 6.66, "stable_charges": [0, -1], "further_charges_may_be_stable": true, "transition_levels": [{"charges": "0/-1", "above_valence_band_eV": 1.62, "below_conduction_band_eV": 5.04, "kind": "hole localised at the defect"}], "formation_energy_with_fermi_level_at_valence_band_top_eV": {"0": 2.17, "-1": 3.79}, "formation_energy_with_fermi_level_in_mid_gap_eV": 0.46, "growth_for_these_energies": {"favours_the_defect": "most", "chemical_potentials_from_elements_at_0_K_eV": {"Mg": -4.85, "Dy": -8.35}, "in_equilibrium_with": ["O₂ gas at 1000 K and 1 bar", "solid MgF₂ from the Materials Project", "solid MgO from the Materials Project"]}, "unpaired_electrons_outside_4f_shells": {"0": 1, "-1": 0}, "capture_of_a_carrier": {"charge_before": 0, "captures": "electron", "zero_phonon_line_eV": 5.04, "relaxation_energy_eV": 1.4, "mean_phonon_energy_meV": 43, "huang_rhys_factor": 32.2, "classical_barrier_to_nonradiative_capture_eV": 2.37, "emission_peak_if_radiative_eV": 3.64, "emission_width_at_300_K_eV": 0.7}}, "ground_state": {"method": "r²SCAN", "program": "our DFT code", "energy_above_hull_meV_per_atom": 0, "magnetic_order_without_4f_moments": "none"}, "notes_on_the_results": {"notes": ["At the level (0/−1) the hole is localised on a single O (one with 3 Dy and 1 Mg neighbours). Its energy is taken from the orbital that it empties, in the distorted cell with that orbital filled, since r²SCAN would spread it out, and moves with the valence-band top from r²SCAN to HSE06. It isn't known whether the defect can turn positive, since no starting structure put a second hole into the first one's distortion.", "At a charge of −1, it has 4 O at 2.11 Å, where Dy had 4 O at 2.26 Å and 4 F at 2.42 Å (of which 4 F are now 2.72 Å away), and lies 0.3 Å off the site. At a charge of 0 the defect has the localised hole. 68% of its orbital is on one O, with 9% on another O nearby. The first O's bond to Mg, of 2.10 Å, lengthens by 0.44 Å, and its 3 bonds to Dy, of 2.21 Å, lengthen by 0.08 Å.", "At a charge of 0 the defect can capture an electron from the conduction-band bottom, which frees 5.04 eV. The atoms then move, by 3.2 amu^½ Å in mass-weighted distance, and give 1.40 eV to phonons, so the emission peaks at 3.64 eV. Of that relaxation, 0.43 eV is the correction for the cell's size, mostly for the ions' polarisation beyond it. The motion and its forces are only those within the cell. By the forces that set off that motion, the phonons' mean energy is 43 meV, and so the Huang–Rhys factor is 32. That makes the band 0.58 eV wide at half its height in the cold, and 0.70 eV at 300 K. The two states' parabolas cross 2.4 eV up, which is the classical barrier to capture without light. Any error in HSE06's gap passes into these energies. Stiff modes rule the phonons' mean energy, so the Huang–Rhys factor is a lower bound. The electron is taken from its band's edge, though by this method it first traps itself in this crystal, by perhaps 0.67 eV, which would lower the zero-phonon line by as much. In our tests in GaN, this method's emission peaks were 0.15 to 0.9 eV too low.", "By this method a hole also traps itself in the perfect crystal, by 0.93 eV, so no more than the rest of its depth binds it to the defect.", "F₂ and O₂ are taken as no richer than at 1000 K and 1 bar, and all else is at 0 K. With the Fermi level less than 2.88 eV below the conduction-band bottom its energy is below zero, so it would form until it had pushed the Fermi level back.", "Only the nearest neighbours are listed, so longer bonds may be left out. HSE06 often makes so wide a gap too narrow, by a few tenths of an eV or, in the widest, by over 2 eV, so levels may lie further from one edge or both than is given, and one just inside the true gap may be missed. The edges' error also passes into the formation energies of charged states, and of those with a shallow or localised carrier."]}, "run_times": {"this_property": ["Our DFT code, r²SCAN single point (6 atoms, 108 k-points): 5 s on 4 vCPUs (Intel Xeon).", "Our DFT code, HSE06 single point with band energies (6 atoms, 64 k-points, bands at 2 k-points): 18 s on 16 vCPUs (AMD EPYC).", "Our DFT code, r²SCAN single point with band energies (6 atoms, 256 k-points, bands at 4 k-points): 9 s on 4 vCPUs (AMD EPYC).", "Our DFT code, r²SCAN DFPT Γ-point phonons, permittivity and Born charges with their ground state (6 atoms, 108 k-points): 36 s on 4 vCPUs (AMD EPYC 9R45).", "pydefect, finite-size charge corrections, 16 runs: 2 to 3 s each on 4 vCPUs, summing to 35 s.", "Its runs, timed or not, include those on the perfect crystal, and any on an element, but not those behind its hull of competing phases."]}}